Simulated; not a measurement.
{"formula": "ScNiB3", "space_group": "Cmcm", "property": "relaxed structure and formation energy", "method": {"name": "r²SCAN", "program": "dft", "known_error": "On alloys and other crystals with few anions or none in our tests, it missed measured formation enthalpies by 0.05 eV per atom and volumes by 1.5% on average. Its competing phases and elements may have used any of our builds. Put on one zero, their energies agreed within 0.13 meV per atom in nine of ten, but about one magnetic run in fifty ended in another state."}, "notes": ["A learned potential took the relaxation's first steps, and DFT finished it. No distortion of lower symmetry was looked for, except any that an order of spins or orbitals brings, so the crystal may be unstable against one.", "The hull is built from a list of measured and predicted phases of these elements, in the same method. Most of those were relaxed by a learned potential and then loosely by DFT, which in a few left the potential's cell as it was.", "In our tests the cohesive energies of 22 transition metals missed by 0.4 eV per atom on average, and a compound carries its elements' errors in proportion.", "The states at the Fermi level are averaged over about 0.1 eV.", "A label such as B1 counts that element's sites, in the structure's order.", "The formation energy is relative to hcp Sc (ferromagnetic in r²SCAN, unlike the real metal; the moments lower that metal by about 40 meV per Sc atom), ferromagnetic fcc Ni and α-rhombohedral B.", "Our list of phases has no other structure of this formula, so none was compared."], "values": {"formation_energy_eV_per_atom": -0.601, "energy_above_hull_meV_per_atom": 64, "cohesive_energy_eV_per_atom": 6.05, "band_gap_eV": 0.0, "states_at_fermi_level_per_eV_per_atom": 0.19, "unenhanced_sommerfeld_coefficient_mJ_per_K2_per_mol_of_atoms": 0.44, "density_g_per_cm3": 4.94, "volume_Å3_per_atom": 9.14, "magnetic_order": "none", "dimensions_of_bonding": 3, "is_polar": false, "nearest_neighbours_Å": {"B–B": 1.77, "Ni–B": 2.01, "Sc–B": 2.45}, "neighbours": {"Sc": "12 B (8 at 2.45 and 4 at 2.46 Å), 2 Ni at 2.82 Å and 6 Sc (2 at 3.08, 2 at 3.13 and 2 at 3.34 Å)", "Ni": "7 B (1 at 2.01, 2 at 2.20 and 4 at 2.34 Å), 4 Ni at 2.70 Å and 2 Sc at 2.82 Å", "B1": "3 B (2 at 1.77 and 1 at 1.84 Å), 2 Ni at 2.20 Å and 4 Sc at 2.45 Å", "B2": "3 B (2 at 1.78 and 1 at 1.84 Å) and 6 Sc (4 at 2.45 and 2 at 2.46 Å)", "B3": "2 B at 1.77 Å (121° apart), 5 Ni (1 at 2.01 and 4 at 2.34 Å) and 2 Sc at 2.46 Å"}, "lowest_mixture_of_other_formulas": [{"formula": "Sc2NiB6", "space_group": "Pbam", "share_of_atoms": 0.6, "formation_energy_eV_per_atom": -0.713, "structure_is_from": "OQMD"}, {"formula": "Ni2B", "space_group": "I4/mcm", "share_of_atoms": 0.2, "formation_energy_eV_per_atom": -0.288, "structure_is_from": "the Materials Project"}, {"formula": "ScB2", "space_group": "P6/mmm", "share_of_atoms": 0.2, "formation_energy_eV_per_atom": -0.903, "structure_is_from": "the Materials Project"}], "energy_above_that_mixture_meV_per_atom": 64}, "structure": {"cell": {"a": 3.342, "b": 17.788, "c": 3.077}, "sites": [["Sc", "4c", 0, 0.0765, 0.25], ["Ni", "4c", 0, 0.7908, 0.25], ["B", "4c", 0, 0.3714, 0.25], ["B", "4c", 0, 0.4747, 0.25], ["B", "4c", 0, 0.678, 0.25]], "relaxed_in": "r²SCAN", "before_relaxation": {"source": "a calculated one from the Alexandria database", "space_group": "Cmcm", "cell": {"a": 3.352, "b": 17.87, "c": 3.082}, "sites": [["Sc", "4c", 0, 0.0763, 0.25], ["Ni", "4c", 0, 0.7912, 0.25], ["B", "4c", 0, 0.3719, 0.25], ["B", "4c", 0, 0.4747, 0.25], ["B", "4c", 0, 0.6774, 0.25]]}}, "notes_on_the_results": {"notes": ["The relaxed crystal is itself among the listed phases, one from Alexandria.", "No lower state came from starting with parallel spins.", "Its electrons could fill whole bands, but these overlap the next by at least 1.00 eV."]}, "run_times": {"relaxation_and_ground_state": ["The learned potential PET-OMat, first guess at the structure, which DFT may not use (10 atoms): 13 s on 4 vCPUs (Intel Xeon).", "r²SCAN single point, 5 runs (10 atoms): from 7 s (96 k-points, spin-polarised) to 34 s (336 k-points, spin-polarised, light settings) on 4 vCPUs, summing to 80 s.", "r²SCAN relaxation (10 atoms, 480 k-points, 8 steps): 22 s on 4 vCPUs (Intel Xeon Platinum 8488C).", "r²SCAN single point with band energies (10 atoms, 528 k-points, bands at 401 k-points): 20 s on 4 vCPUs (Intel Xeon 6975P-C).", "Together these used 9.0 vCPU-minutes."]}}